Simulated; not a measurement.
{"formula": "MgGaAlF6", "space_group": "P312", "property": "spin–orbit splittings at the band edges", "method": {"name": "r²SCAN with spin–orbit coupling", "program": "dft", "known_error": "In our tests on 11 semiconductors with no atom heavier than tellurium, r²SCAN's split-off energies were typically 5% under the measured ones (in Carrier and Wei, arXiv:cond-mat/0403409), while its gaps are usually too narrow, and its spin splittings have had only one test against measurement (Sakano et al., arXiv:1205.3005)."}, "notes": ["The bands, and so the gap, were made self-consistent with spin–orbit coupling, with no atom moved.", "Coordinates of k are in the reciprocal axes of the conventional cell.", "The remaining notes are on the crystal's structure and ground state.", "The gap of a halide in r²SCAN is typically 25 to 35% too narrow, by our tests."], "values": {"r²SCAN_gap_without_the_coupling_eV": 5.06, "r²SCAN_gap_with_the_coupling_eV": 5.06, "valence_top_at": "near k = (0.33, 0.33, 0.17)", "conduction_bottom_at": "M", "valence_spin_splitting_meV": 1, "conduction_spin_splitting_meV": 0, "conduction_spin_splitting_coefficient_α_eV_Å": "under 0.05"}, "structure": {"cell": {"a": 5.104, "c": 5.622}, "sites": [["Mg", "1a", 0, 0, 0], ["Ga", "1d", "1/3", "2/3", 0.5], ["Al", "1e", "2/3", "1/3", 0], ["F", "6l", 0.3584, 0.0553, 0.8185]], "relaxed_in": "r²SCAN", "starting_structure": "a calculated one from the Alexandria database"}, "ground_state": {"method": "r²SCAN", "program": "dft", "energy_above_hull_meV_per_atom": 123, "magnetic_order": "none"}, "notes_on_the_results": {"notes": ["Without the coupling, neither edge is a threefold level that lies clear of the other bands, so no split-off energy is given.", "Spins at the valence edge: the band's two branches lie within 1 meV of each other. The edge is a valley away from the k-points at which time reversal makes them meet, so it has no linear coefficient.", "Spins at the conduction edge: the band's two branches lie within 1 meV of each other. Near M they have no splitting that is linear in k, or one with a coefficient under 0.05 eV Å. The fit gives about 0.005, which is too small to be resolved here."]}, "run_times": {"this_property": ["r²SCAN+SOC single point with band energies (9 atoms, 81 k-points, with a search for the band edges over many further k-points): 15 s on 16 vCPUs (AMD EPYC)."]}}